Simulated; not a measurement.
{"formula": "Sr6TeSe3S2", "space_group": "C2/m", "property": "spin–orbit splittings at the band edges", "method": {"name": "r²SCAN with spin–orbit coupling", "program": "dft", "known_error": "In our tests on 11 semiconductors with no atom heavier than tellurium, r²SCAN's split-off energies were typically 5% under the measured ones (in Carrier and Wei, arXiv:cond-mat/0403409), while its gaps are usually too narrow, and its spin splittings have had only one test against measurement (Sakano et al., arXiv:1205.3005)."}, "notes": ["The bands, and so the gap, were made self-consistent with spin–orbit coupling, with no atom moved.", "The crystal has an inversion, which with time reversal keeps every level twofold, so no band's spins are split.", "Coordinates of k are in the reciprocal axes of the conventional cell.", "The remaining notes are on the crystal's structure and ground state.", "The gap in r²SCAN+rVV10 is typically 20 to 30% too narrow, by our tests.", "With spin–orbit coupling a gap in r²SCAN+rVV10 is usually too narrow, so it needn't be nearer the real one than the gap without."], "values": {"r²SCAN_gap_without_the_coupling_eV": 2.37, "r²SCAN_gap_with_the_coupling_eV": 2.22, "valence_top_at": "Γ", "conduction_bottom_at": "zone-boundary point k = (1, 0, 0)", "valence_spin_splitting_meV": 0, "valence_spin_splitting_coefficient_α_eV_Å": 0, "conduction_spin_splitting_meV": 0, "conduction_spin_splitting_coefficient_α_eV_Å": 0}, "structure": {"cell": {"a": 19.232, "b": 4.412, "c": 8.846, "beta": 103.22}, "sites": [["Sr", "4i", 0.1696, 0, 0.5786], ["Sr", "4i", 0.1718, 0, 0.0929], ["Sr", "4i", 0.4969, 0, 0.736], ["Te", "2a", 0, 0, 0], ["Se", "2c", 0, 0, 0.5], ["Se", "4i", 0.3346, 0, 0.1693], ["S", "4i", 0.3317, 0, 0.663]], "relaxed_in": "r²SCAN+rVV10", "starting_structure": "a calculated one from the Alexandria database"}, "ground_state": {"method": "r²SCAN+rVV10", "program": "dft", "energy_above_hull_meV_per_atom": 30, "magnetic_order": "none"}, "notes_on_the_results": {"notes": ["Without the coupling, the valence edge at Γ has three levels within 219 meV. With it, the second pair of levels there lies 174 meV lower than the first, and the third 607 meV lower. The closest fit to one threefold level has a split-off energy of 497 meV. That doesn't count as a value, since without the coupling another level lies 509 meV lower, and the coupling here may be strong enough to mingle the two.", "Without the coupling, the conduction edge isn't a threefold level that lies clear of the other bands, so it gets no split-off energy."]}, "run_times": {"this_property": ["r²SCAN single point, 2 runs (12 atoms): 15 s (24 k-points) and 35 s (120 k-points) on 4 vCPUs (AMD EPYC).", "r²SCAN single point with band energies (12 atoms, 24 k-points, bands at 64 k-points): 13 s on 16 vCPUs (AMD EPYC).", "r²SCAN single point with band energies (12 atoms, 24 k-points, bands at 32 k-points): 25 s on 4 vCPUs (AMD EPYC).", "r²SCAN+SOC single point with band energies (12 atoms, 24 k-points, with a search for the band edges over many further k-points): 16 s on 16 vCPUs (AMD EPYC).", "Together these used 13 vCPU-minutes."]}}